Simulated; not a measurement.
{"formula": "CaLaAsSe", "space_group": "R3m", "property": "infrared spectrum", "method": {"name": "r²SCAN+rVV10, from the harmonic vibrations at Γ and the Born charges, with the response to a field in r²SCAN", "program": "dft", "known_error": "In our tests of r²SCAN on 200 measured infrared and Raman lines of 41 crystals, half of the frequencies were within 1.6% and nine in ten within 7%, soft ones worst, but no intensity was compared with a measurement."}, "notes": ["By symmetry, the optical modes are 3A1 + 3E, seen in both Raman and infrared spectra.", "Only a few kinds of bond are examined in naming a mode's motion, so it may also stretch others.", "The lines are at their harmonic, transverse frequencies. Stability away from Γ wasn't calculated. Intensities are areas, averaged over directions and for a mole of the formula as it's written. A relative one has the largest as 100. Brackets give the direction of the field that is absorbed. Only the main shares of the kinetic energy are given."], "caution": "The crystal's structure or ground state is in some doubt; see the notes after the results.", "structure": {"cell": {"a": 4.316, "c": 20.843}, "sites": [["Ca", "3a", 0, 0, 0], ["La", "3a", 0, 0, 0.4926], ["As", "3a", 0, 0, 0.7477], ["Se", "3a", 0, 0, 0.2493]], "relaxed_in": "r²SCAN+rVV10", "starting_structure": "a calculated one from the Alexandria database"}, "values": {"infrared_active_lines": 6, "strongest_line_cm-1": 170, "its_intensity_km_per_mol": 835, "total_intensity_km_per_mol": 1542, "highest_polar_longitudinal_frequency_cm-1": 248, "lines": [{"frequency_cm-1": 108, "symmetry": "E (⊥ c)", "relative_intensity": 29, "raman_active": true, "kinetic_energy": "Se 46%, La 45%"}, {"frequency_cm-1": 134, "symmetry": "E (⊥ c)", "relative_intensity": 0, "raman_active": true, "kinetic_energy": "As 40%, Se 27%, Ca 22%", "motion": "stretches La–As"}, {"frequency_cm-1": 143, "symmetry": "A1 (∥ c)", "relative_intensity": 32, "raman_active": true, "kinetic_energy": "Se 65%, La 30%"}, {"frequency_cm-1": 170, "symmetry": "E (⊥ c)", "relative_intensity": 100, "raman_active": true, "kinetic_energy": "Ca 57%, As 37%", "motion": "stretches Ca–As"}, {"frequency_cm-1": 174, "symmetry": "A1 (∥ c)", "relative_intensity": 10, "raman_active": true, "kinetic_energy": "As 76%", "motion": "stretches La–As"}, {"frequency_cm-1": 216, "symmetry": "A1 (∥ c)", "relative_intensity": 14, "raman_active": true, "kinetic_energy": "Ca 83%, La 15%", "motion": "stretches Ca–As"}]}, "ground_state": {"method": "r²SCAN+rVV10", "program": "dft", "energy_above_hull_meV_per_atom": 67, "magnetic_order": "none"}, "notes_on_the_results": {"notes": ["The Born charges, as means over directions and each element's atoms, are 2.43 for Ca, 3.90 for La, −3.48 for As and −2.85 for Se.", "The remaining notes are on the crystal's structure and ground state.", "At its size, the gap in r²SCAN+rVV10 is typically 20 to 40% too narrow, by our tests, and can be under half the real one."]}, "run_times": {"this_property": ["r²SCAN+rVV10 finite-difference Γ-point phonons with their ground state (4 atoms, 196 k-points): 14 s on 16 vCPUs (AMD EPYC).", "r²SCAN DFPT permittivity and Born charges with their ground state (4 atoms, 196 k-points, further k-points of its own for the field's response): 36 s on 4 vCPUs (AMD EPYC).", "Together these used 6.1 vCPU-minutes."]}}